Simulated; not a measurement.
{"formula": "YCuTe2", "space_group": "P2/m", "property": "relaxed structure and formation energy", "method": {"name": "r²SCAN+rVV10", "program": "dft", "known_error": "On compounds with a large volume per atom in our tests, it missed measured formation enthalpies by 0.06 eV per atom and volumes by 1.7% on average. Its competing phases and elements may have used any of our builds. Put on one zero, their energies agreed within 0.13 meV per atom in nine of ten, but about one magnetic run in fifty ended in another state."}, "notes": ["A learned potential took the relaxation's first steps, and DFT finished it. No distortion of lower symmetry was looked for, except any that an order of spins or orbitals brings, so the crystal may be unstable against one.", "The values with spin–orbit coupling rest on a further run, with no atom moved. All the others leave it out.", "The hull is built from a list of measured and predicted phases of these elements, in the same method. Most of those were relaxed by a learned potential and then loosely by DFT, which in a few left the potential's cell as it was.", "In our tests the cohesive energies of 22 transition metals missed by 0.4 eV per atom on average, and a compound carries its elements' errors in proportion.", "A label such as Y1 counts that element's sites, in the structure's order.", "The formation energy is relative to hcp Y (ferromagnetic in r²SCAN+rVV10, unlike the real metal; the moments lower that metal by about 40 meV per Y atom), fcc Cu and trigonal Te.", "The relaxed crystal is itself among the listed phases, one from the Materials Project.", "r²SCAN+rVV10 puts Cu's and Ag's filled d levels too high, so such a compound's gap is typically 0.6 to 1.1 eV too narrow, and can close.", "With spin–orbit coupling a gap in r²SCAN+rVV10 is usually too narrow, so it needn't be nearer the real one than the gap without."], "caution": "Some of these results are doubtful; see the notes after them.", "values": {"formation_energy_eV_per_atom": -1.055, "energy_above_hull_meV_per_atom": 22, "cohesive_energy_eV_per_atom": 4.43, "band_gap_eV": 0.34, "gap_is_direct": false, "least_direct_gap_eV": 0.81, "density_g_per_cm3": 6.16, "volume_Å3_per_atom": 27.49, "magnetic_order": "none", "formation_energy_with_spin_orbit_eV_per_atom": -1.046, "band_gap_with_spin_orbit_eV": 0.1, "least_direct_gap_with_spin_orbit_eV": 0.57, "dimensions_of_bonding": 3, "is_polar": false, "nearest_neighbours_Å": {"Cu–Te": 2.58, "Y–Te": 3.03}, "neighbours": {"Y1": "6 Te (2 at 3.03 and 4 at 3.07 Å) and 2 Cu at 3.48 Å [YTe₆ octahedron]", "Y2": "6 Te (4 at 3.08 and 2 at 3.12 Å) and 4 Cu at 3.46 Å [YTe₆ octahedron]", "Cu": "4 Te (3 at 2.58 and 1 at 2.65 Å), 1 Cu at 3.11 Å and 3 Y (2 at 3.46 and 1 at 3.48 Å) [CuTe₄ tetrahedron, angles 101 to 116°]", "Te1": "2 Cu at 2.58 and 2.65 Å (73° apart) and 3 Y (1 at 3.03 and 2 at 3.08 Å)", "Te2": "2 Cu at 2.58 Å (113° apart) and 3 Y (2 at 3.07 and 1 at 3.12 Å)"}, "lowest_mixture_of_other_formulas": [{"formula": "Y2Te3", "space_group": "Fddd", "share_of_atoms": 0.625, "formation_energy_eV_per_atom": -1.685, "structure_is_from": "the Materials Project"}, {"formula": "Cu7Te4", "space_group": "P-3m1", "share_of_atoms": 0.344, "formation_energy_eV_per_atom": -0.071, "structure_is_from": "OQMD"}, {"formula": "Cu", "share_of_atoms": 0.031}], "energy_above_that_mixture_meV_per_atom": 22}, "measured": ["Measured on YCuTe2 (low-temperature trigonal, P-3m1): band gap 0.6 eV (ceramic)."], "structure": {"cell": {"a": 6.863, "b": 4.305, "c": 7.446, "beta": 90.74}, "sites": [["Y", "1a", 0, 0, 0], ["Y", "1f", 0, 0.5, 0.5], ["Cu", "2m", 0.3517, 0, 0.34], ["Te", "2m", 0.2622, 0, 0.6752], ["Te", "2n", 0.2665, 0.5, 0.1637]], "relaxed_in": "r²SCAN+rVV10", "before_relaxation": {"source": "a calculated one from the Materials Project", "space_group": "P2/m", "cell": {"a": 6.907, "b": 4.339, "c": 7.494, "beta": 91.03}, "sites": [["Y", "1a", 0, 0, 0], ["Y", "1f", 0, 0.5, 0.5], ["Cu", "2m", 0.3542, 0, 0.3402], ["Te", "2m", 0.2607, 0, 0.6748], ["Te", "2n", 0.263, 0.5, 0.1666]]}}, "notes_on_the_results": {"notes": ["With a gap as narrow as this crystal's, r²SCAN+rVV10 can put the wrong valley lowest, as it does in Ge.", "Through its 6 Te, Y1 shares edges with 6 Y and 2 Cu, and corners with 8 Cu. Through its 6 Te, Y2 shares edges with 6 Y and 4 Cu, and corners with 4 Cu. Through its 4 Te, Cu shares edges with 3 Y and 1 Cu, and corners with 6 Y and 2 Cu (Cu–Te–Cu 113°).", "Another structure of this formula, one from the Materials Project in space group P3m1, lies 7 meV per atom above the crystal.", "No moments survive from a start with parallel spins.", "The band gap is indirect, from Γ to the zone-boundary point k = (0.5, 0.5, −0.5). The least direct gap lies at Γ. Here k is in the reciprocal axes of the conventional cell."]}, "run_times": {"relaxation_and_ground_state": ["r²SCAN+rVV10 single point, 6 runs (8 atoms): from 4 s (54 k-points, light settings) to 17 s (192 k-points) on 4 vCPUs, summing to 63 s.", "r²SCAN+rVV10 relaxation (8 atoms, 90 k-points, 6 steps): 16 s on 4 vCPUs (Intel Xeon 6975P-C).", "r²SCAN+rVV10 single point with band energies, 2 runs (8 atoms, 108 k-points): 8 s (bands at 20 k-points) and 25 s (bands at 182 k-points) on 4 vCPUs.", "r²SCAN+rVV10+SOC single point with band energies (8 atoms, 54 k-points, bands at 12 k-points): 19 s on 4 vCPUs (Intel Xeon 6975P-C).", "r²SCAN+rVV10+SOC single point with band energies (8 atoms, 54 k-points, with a search for the band edges over many further k-points): 3 s on one H100 GPU.", "Together these used 8.7 vCPU-minutes and 3 s of an H100."]}}